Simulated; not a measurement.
{"formula": "Mn2Ni5Al", "space_group": "Fmmm", "property": "magnetocrystalline anisotropy and orbital moments", "method": {"name": "r²SCAN with spin–orbit coupling, in the projected form, by second variation, summed by tetrahedra", "program": "dft", "known_error": "On 20 ferromagnetic metals in our tests, given their measured structures and orders, it had the measured easy direction for 16 and the anisotropy constant within a factor of two for 10, but another order can reverse its sign. r²SCAN has no unique form for spins that can tilt. On 60 random magnets with small cells, in the DFT code but with smearing, older PAW data and coarser k-meshes, the spin–orbit part in its multicollinear form, which we trust less, differed from the projected form's by a median of 21%, and had the other sign for 6. In the projected form, second variation came within 10% of self-consistent runs for 56 of the 58 of those that had both."}, "notes": ["An element's sites are numbered as they come in the structure.", "The remaining notes are on the crystal's structure and ground state.", "r²SCAN can give a metal moments that are too large, or that the real one lacks, and can choose the wrong order."], "caution": "Some of these results are doubtful; see the notes after them.", "structure": {"cell": {"a": 5.151, "b": 6.819, "c": 10.448}, "sites": [["Mn", "8i", 0, 0, 0.243], ["Ni", "4a", 0, 0, 0], ["Ni", "16j", 0.25, 0.25, 0.1229], ["Al", "4b", 0, 0, 0.5]], "relaxed_in": "r²SCAN", "starting_structure": "a calculated one from the Alexandria database"}, "values": {"anisotropy_constant_MJ_per_m3": 0.16, "anisotropy_energy_meV_per_magnetic_atom": 0.031, "easy_axis": "c", "hard_axis": "a", "direction_is_clear_of_the_k_point_error": true, "orbital_moments_μB": {"spins along c": {"Mn": 0.013, "Ni1": 0.039, "Al": 0.002}, "spins along b": {"Mn": 0.014, "Ni1": 0.04, "Al": 0.001}}}, "ground_state": {"method": "r²SCAN", "program": "dft", "energy_above_hull_meV_per_atom": 50, "magnetic_order": "antiferromagnetic"}, "notes_on_the_results": {"notes": ["In the calculated order, spins are parallel out to 2.54 Å, and opposed in all of the Mn–Mn pairs at 2.58 Å and in none at 3.41 Å. The real crystal's pattern can be another.", "Spin–orbit coupling is added to the collinear state by second variation. In r²SCAN the spin moments within atomic spheres are Mn ±3.55, Ni1 ±0.67 μB. The magnetic atoms are taken to be those of Mn and Ni1.", "The easiest direction is c. Spins along b cost 0.0308 meV per magnetic atom more, and along a, the hardest, 0.1099. The barrier between the first two is K = 0.161 MJ/m³, to within about 0.040 from the k-points and how they are summed.", "In meV per magnetic atom, the energy along b less that along c is made of +0.0330 from spin–orbit coupling in second variation with smearing, +0.0015 from removing the smearing and −0.0037 from the dipolar fields between the atoms (without a sample's shape). Half the change in each element's spin–orbit energy is Mn +0.0514, Ni −0.0177, Al +0.0006. That splits what two elements cause together equally between them, and would add up to the first part if second order were exact.", "Orbital moments are means over a site's atoms, projected on orthogonalised (Löwdin) atomic orbitals, in second variation, and positive where parallel to the atom's spin.", "The dipolar part is summed over the spin density of the run without spin–orbit coupling. It leaves out each atom's field on itself, taking an atom to be all the points that lie nearest to it. With touching spheres as the atoms, it would be −0.0030 meV per magnetic atom, in place of −0.0037.", "In its projected form, r²SCAN sees the spin density only along the direction that is being tested, so a tilt of the spins away from that direction has no exchange field.", "The finest k-mesh has 1,728 points. The directions' energies are summed on it by tetrahedra, which have no smearing but converge more slowly with the k-mesh. The density, the spin and orbital moments and the elements' shares have a Gaussian smearing of 0.1 eV. The PAW data and the cutoff, of 528 eV, are the defaults of the DFT code.", "The anisotropy is for 0 K, and includes the dipolar energy. We haven't tested the orbital moments against measurements. The anisotropy belongs to the distorted crystal, and can be quite different in space group I4/mmm, with which the relaxation began.", "The remaining notes are on the crystal's structure and ground state.", "The crystal's relaxation began in space group I4/mmm with 8 atoms in the primitive cell, and didn't keep that symmetry."]}, "run_times": {"this_property": ["r²SCAN single point (16 atoms, 216 k-points, spin-polarised): 29 s on 8 vCPUs (Intel Xeon).", "NumPy and SciPy, dipolar sum over the spin density: 7 s on 8 vCPUs (Intel Xeon).", "r²SCAN single point with force-theorem magnetic anisotropy, continued from the converged state (16 atoms, 216 k-points, 1,728-point k-mesh for the non-self-consistent bands, spin-polarised): 4.8 min on 8 vCPUs (Intel Xeon).", "Together these used 43 vCPU-minutes."]}}